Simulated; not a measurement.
{"formula": "LaBO3", "space_group": "Cmcm", "property": "band gap under pressure", "method": {"name": "r²SCAN, from cells of slightly less and more volume with the shape and atoms relaxed, at 0 K", "program": "dft", "known_error": "In our tests of r²SCAN on nine mostly stiff crystals without moments, the gap's dE/d ln V was on average 1.0 eV from the measured one and its dE/dP 7 meV per GPa, though a soft crystal's error per GPa can be many times that."}, "notes": ["The remaining notes are on the crystal's structure and ground state.", "The gap in r²SCAN is typically 20 to 30% too narrow, by our tests."], "structure": {"cell": {"a": 11.957, "b": 6.905, "c": 9.17}, "sites": [["La", "4a", 0, 0, 0], ["La", "8e", 0.3287, 0, 0], ["B", "4c", 0, 0.4323, 0.25], ["B", "8g", 0.1155, 0.7805, 0.25], ["O", "4c", 0, 0.869, 0.25], ["O", "8f", 0, 0.3244, 0.114], ["O", "8g", 0.1028, 0.5628, 0.25], ["O", "16h", 0.1702, 0.1637, 0.6147]], "relaxed_in": "r²SCAN", "starting_structure": "a calculated one from the Alexandria database"}, "values": {"gap_slope_with_pressure_meV_per_GPa": 40.0, "gap_slope_with_log_volume_eV": -5.84, "least_direct_gap_slope_with_log_volume_eV": -5.75, "hydrostatic_bulk_modulus_GPa": 146}, "ground_state": {"method": "r²SCAN", "program": "dft", "energy_above_hull_meV_per_atom": 27, "band_gap_eV": 5.2, "magnetic_order": "none"}, "notes_on_the_results": {"notes": ["With 2% less and more volume (steps of 0.02 in ln V), and the shape and atoms relaxed, the pressure changes by +3.06 and −2.78 GPa, which is a bulk modulus of 146 GPa. Each 1% of volume changes a by 0.40%, b by 0.40% and c by 0.20%.", "The r²SCAN gap changes by +117 meV when squeezed and by −117 meV when stretched, so dE/d ln V is −5.84 eV and dE/dP is 40.0 meV per GPa.", "The least direct gap changes by +114 meV when squeezed and by −116 meV when stretched, so its dE/d ln V is −5.75 eV and its dE/dP is 39.4 meV per GPa.", "The remaining notes are on the crystal's structure and ground state.", "The crystal lies 27 meV per atom above another structure of this formula, a measured one (COD 2208746) in space group Pnma."]}, "run_times": {"this_property": ["r²SCAN relaxation in a fixed cell, 6 runs (30 atoms, 96 k-points): from 7 s (1 step) to 67 s (5 steps) on 16 vCPUs, summing to 3.5 min.", "r²SCAN single point with band energies, 3 runs (30 atoms, bands at 35 k-points): from 7 s (24 k-points) to 16 s (36 k-points) on 16 vCPUs, summing to 31 s.", "Together these used 64 vCPU-minutes."]}}